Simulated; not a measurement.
{"material": "amorphous SiO₂/largely crystalline HfO₂ with an oxide layer of 75% Lu and 25% Sr", "family": "dipole layers between amorphous silica and largely crystalline hafnia", "design": {"dopant": "Lu", "codopant": "Sr", "share": 25}, "added_cations_1e14_per_cm2": {"Lu": 5.44, "Sr": 1.81}, "method": "Learned potentials made this structure. NEP89 quenched the two films, and PET-MAD relaxed them, and then, with every mass set to 25 u, melted the middle of the stack at 5000 K, held it at 3200 K for 4.5 ps, cooled it to 1400 K in 9 ps and then to 100 K, and relaxed it. r²SCAN at 500 eV (PAW, Γ point, dipole correction) then relaxed it for up to 12 steps, towards 0.12 eV/Å. Atoms tagged 0 stayed where the potentials put them, and those tagged 2 moved as one body. The undoped stacks' and crystalline oxides' values were calculated beforehand in the DFT code, with the same PAW files. A threshold shift is the vacuum step of a blank, which is the same stack with a layer of HfO₂, less this stack's.", "check_against_measurements": "This method missed its check: for six elements, differences between mean shifts were 0.32 V off, where 0.25 was allowed and predicting no change gives 0.44. That supports a large change's direction, and not its size. The other quantities are unchecked. No measured shift was compared for Lu. Measured with Sr alone, in other stacks: the most negative of five caps of unknown dose (Kirsch et al., Applied Physics Letters, 2008), whose shifts were 0.25 to 0.6 V in size (Sivasubramani et al., VLSI Symposium 2007).", "limits": "There is no silicon channel, gate metal or fixed charge, and the layer was put at the interface by hand. The potentials have no explicit long-range electrostatics. PET-MAD's energies favour large dipoles more than r²SCAN's do, so it probably exaggerates differences between layers. The slab's free faces can set its gap. The melt's height is fixed by an assumed volume for each oxide, which the added thickness mostly repeats.", "note": "This is one small glass. Its step scatters from glass to glass by 0.6 to 1.2 V, depending on the layer, so only the mean of many is a prediction. A state's shares are as the DFT code divides it among the atoms, and another division would give other shares.", "zero_of_the_shifts": "The blank only adds HfO₂ to HfO₂, which should shift nothing, yet its vacuum step lies 0.26 ± 0.05 V from that of the stack with no layer, for an unknown cause. So the zero of these shifts is unsure by about that much, and those from the blank were mostly more negative than the measured ones.", "threshold_shift_of_all_cells_V": {"mean": -0.418, "standard_error": 0.079, "cells": 126, "mean_from_the_stack_with_no_layer": -0.154}, "r2SCAN": {"vacuum_step_hafnia_less_silica_eV": 0.004, "slab_gap_eV": 3.877, "highest_filled_state_shares": {"Si": 0.0, "O": 0.93, "Hf": 0.05, "Lu": 0.01, "Sr": 0.01}, "lowest_empty_state_shares": {"Si": 0.34, "O": 0.62, "Hf": 0.0, "Lu": 0.01, "Sr": 0.03}, "threshold_shift_V": -0.625, "largest_force_left_eV_per_angstrom": 0.113, "dopants": {"Lu": {"effective_coordination_number": 5.14, "oxygen_bond_angstrom": 2.216, "share_of_its_oxygens_on_Si": 0.58, "share_of_its_oxygens_on_Hf": 0.54}, "Sr": {"effective_coordination_number": 6.26, "oxygen_bond_angstrom": 2.617, "share_of_its_oxygens_on_Si": 0.53, "share_of_its_oxygens_on_Hf": 0.47}}, "Si_O_Si_bridges": 40, "oxygens_on_one_Si": 16, "O_O_bonds": 0}, "structure_from_the_learned_potentials": {"cell_angstrom": [10.5, 10.5, 29.0], "elements": "Si O O Si Si O O O O Si O O O Si O Si O Si O O O O Si O Si Si Si Si O O Si O O O Si Si Si Si O O O O Si O O O Si O O O O O O O O Si O O O O O O O O O Si O Si O Si O Si O O O Hf O O Hf O Hf Hf Hf O O Hf Hf O Hf O O O Hf O Hf O O O O O Hf Hf O O Hf O Hf O O O O O O Hf Hf O O Hf O O O O O Hf O Hf O O O Hf O Hf O O O Hf Hf O O Hf O O O O Lu O O O O Sr Lu Lu Lu O Lu O Lu O O O O O Sr", "tags": "0111101011101010110111000111001100110100100001010011111111011110001000012122112121212112222112111121222122111121111221221211222222122112121121211111111111111111111", "positions_angstrom": [[6.169, 8.598, 8.404], [10.11, 8.174, 15.084], [9.798, 3.146, 9.705], [8.749, 0.576, 11.429], [8.508, 7.942, 12.04], [3.147, 6.063, 6.645], [4.623, 7.234, 13.919], [7.966, 6.501, 5.901], [5.297, 8.252, 9.77], [0.409, 6.137, 12.362], [8.517, 10.061, 14.156], [3.481, 0.656, 8.064], [5.928, 9.97, 14.27], [1.668, 5.991, 7.335], [7.93, 3.874, 11.541], [1.436, 3.488, 6.036], [9.619, 1.882, 11.969], [0.68, 1.797, 15.424], [7.749, 8.847, 8.595], [3.431, 1.054, 14.095], [4.794, 0.398, 10.086], [2.684, 8.918, 9.861], [9.06, 3.06, 6.381], [9.16, 4.525, 7.026], [2.323, 1.757, 8.252], [9.474, 3.426, 11.301], [7.143, 0.338, 13.808], [1.462, 7.843, 9.837], [2.502, 4.258, 5.022], [5.231, 5.897, 5.245], [9.009, 7.996, 9.195], [10.458, 4.631, 11.822], [0.892, 1.212, 8.774], [1.892, 6.64, 8.815], [4.171, 9.386, 10.493], [9.756, 9.748, 15.148], [6.396, 6.218, 6.389], [2.752, 2.361, 13.452], [6.425, 4.864, 7.326], [9.197, 1.808, 7.415], [2.46, 8.716, 15.707], [5.918, 7.503, 7.244], [6.14, 3.351, 6.749], [2.119, 2.193, 6.7], [5.834, 2.175, 7.818], [2.989, 2.882, 9.291], [3.899, 4.96, 5.672], [4.015, 9.238, 12.049], [10.445, 3.09, 5.441], [4.702, 3.563, 6.0], [4.09, 8.675, 18.224], [1.299, 2.636, 14.145], [1.146, 7.058, 11.217], [7.274, 0.776, 12.165], [7.038, 7.7, 12.679], [3.549, 3.367, 10.781], [5.161, 3.144, 10.988], [8.919, 0.704, 9.801], [7.493, 2.953, 5.866], [3.448, 4.958, 11.172], [8.35, 7.306, 10.528], [0.022, 8.575, 9.401], [0.278, 3.569, 18.249], [9.209, 6.753, 8.232], [0.376, 6.528, 6.414], [5.028, 0.92, 8.483], [9.034, 9.472, 11.721], [9.854, 1.72, 8.897], [5.696, 10.062, 7.983], [9.309, 6.097, 6.784], [1.32, 4.409, 7.395], [6.182, 6.772, 13.78], [7.41, 10.24, 22.16], [9.106, 6.522, 20.095], [2.156, 2.504, 23.925], [5.66, 3.876, 22.45], [9.706, 2.329, 15.876], [7.147, 1.86, 14.418], [3.912, 6.459, 23.553], [1.899, 1.636, 16.495], [2.16, 3.874, 22.452], [5.459, 10.164, 18.501], [9.159, 9.126, 22.453], [5.804, 1.199, 19.794], [5.663, 5.314, 23.976], [7.37, 2.514, 19.781], [0.419, 7.682, 19.835], [7.408, 7.714, 21.968], [0.412, 6.461, 23.553], [0.407, 7.713, 21.968], [9.16, 7.755, 23.926], [5.653, 8.991, 20.338], [1.155, 7.258, 16.174], [5.662, 0.064, 23.976], [2.121, 4.626, 18.24], [7.476, 1.13, 17.874], [0.794, 5.85, 19.216], [9.179, 3.724, 20.319], [2.157, 7.754, 23.928], [2.17, 8.556, 20.35], [2.159, 9.125, 22.454], [7.412, 6.46, 23.552], [3.905, 7.713, 21.969], [8.936, 1.242, 20.048], [0.41, 1.211, 23.55], [0.41, 10.238, 22.162], [0.254, 2.323, 19.803], [5.743, 6.471, 19.963], [2.126, 3.278, 20.214], [7.863, 3.696, 18.091], [0.406, 2.462, 21.966], [7.268, 8.996, 18.268], [3.727, 3.277, 18.024], [9.341, 5.171, 18.599], [7.336, 7.56, 19.811], [9.16, 0.064, 23.976], [3.903, 2.462, 21.967], [7.722, 2.471, 16.435], [0.412, 4.99, 22.163], [2.161, 0.063, 23.977], [3.41, 5.884, 19.042], [5.657, 2.505, 23.921], [5.943, 5.304, 13.006], [4.026, 7.563, 19.873], [2.163, 5.312, 23.978], [3.91, 1.211, 23.551], [9.157, 2.505, 23.922], [3.91, 4.989, 22.163], [5.658, 7.755, 23.924], [9.16, 3.876, 22.45], [2.191, 5.572, 16.497], [7.411, 1.212, 23.549], [3.909, 10.238, 22.163], [0.844, 8.354, 17.903], [9.886, 6.208, 16.89], [5.659, 9.126, 22.452], [4.011, 2.336, 19.841], [7.406, 2.465, 21.966], [5.686, 3.651, 20.258], [9.057, 10.341, 18.608], [9.161, 5.314, 23.976], [9.262, 9.011, 20.143], [7.411, 4.991, 22.16], [5.937, 3.285, 16.22], [6.338, 3.165, 12.761], [7.622, 6.374, 18.102], [9.564, 6.976, 12.766], [1.438, 6.056, 13.597], [9.128, 9.818, 16.637], [5.58, 5.062, 17.956], [3.927, 9.426, 14.15], [2.334, 10.099, 17.606], [4.066, 2.224, 16.074], [6.951, 6.715, 15.168], [3.458, 5.538, 13.244], [4.59, 0.367, 16.811], [8.285, 7.574, 16.496], [3.424, 0.596, 19.195], [2.654, 2.476, 11.838], [3.823, 3.536, 13.959], [0.457, 0.599, 18.683], [0.46, 0.254, 14.862], [6.158, 5.609, 10.528]]}, "structure_after_r2SCAN": {"cell_angstrom": [10.5, 10.5, 29.0], "elements": "Si O O Si Si O O O O Si O O O Si O Si O Si O O O O Si O Si Si Si Si O O Si O O O Si Si Si Si O O O O Si O O O Si O O O O O O O O Si O O O O O O O O O Si O Si O Si O Si O O O Hf O O Hf O Hf Hf Hf O O Hf Hf O Hf O O O Hf O Hf O O O O O Hf Hf O O Hf O Hf O O O O O O Hf Hf O O Hf O O O O O Hf O Hf O O O Hf O Hf O O O Hf Hf O O Hf O O O O Lu O O O O Sr Lu Lu Lu O Lu O Lu O O O O O Sr", "tags": "0111101011101010110111000111001100110100100001010011111111011110001000012122112121212112222112111121222122111121111221221211222222122112121121211111111111111111111", "positions_angstrom": [[6.169, 8.598, 8.404], [10.437, 8.334, 14.779], [9.79, 3.145, 9.691], [8.849, 0.513, 11.373], [8.598, 7.91, 11.989], [3.147, 6.063, 6.645], [4.761, 7.272, 13.946], [7.966, 6.501, 5.901], [5.309, 8.25, 9.76], [0.448, 6.104, 12.334], [8.856, 10.246, 13.934], [3.481, 0.656, 8.064], [6.294, 9.845, 14.257], [1.668, 5.991, 7.335], [7.995, 3.843, 11.585], [1.436, 3.488, 6.036], [9.713, 1.825, 11.91], [0.972, 1.938, 15.232], [7.749, 8.847, 8.595], [3.742, 1.12, 13.915], [4.806, 0.405, 10.081], [2.706, 8.915, 9.894], [9.06, 3.06, 6.381], [9.16, 4.525, 7.026], [2.323, 1.757, 8.252], [9.523, 3.391, 11.309], [7.368, 0.327, 13.686], [1.475, 7.854, 9.829], [2.502, 4.258, 5.022], [5.231, 5.897, 5.245], [9.033, 8.015, 9.176], [10.54, 4.587, 11.807], [0.892, 1.212, 8.774], [1.892, 6.64, 8.815], [4.209, 9.385, 10.496], [10.106, 9.902, 14.896], [6.396, 6.218, 6.389], [2.998, 2.38, 13.271], [6.425, 4.864, 7.326], [9.197, 1.808, 7.415], [2.705, 8.846, 15.552], [5.918, 7.503, 7.244], [6.14, 3.351, 6.749], [2.119, 2.193, 6.7], [5.834, 2.175, 7.818], [3.038, 2.94, 9.197], [3.899, 4.96, 5.672], [4.129, 9.216, 12.052], [10.445, 3.09, 5.441], [4.702, 3.563, 6.0], [4.453, 8.861, 17.92], [1.586, 2.785, 13.962], [1.126, 7.068, 11.193], [7.353, 0.656, 12.037], [7.124, 7.758, 12.623], [3.64, 3.431, 10.678], [5.264, 3.261, 10.847], [8.954, 0.66, 9.75], [7.493, 2.953, 5.866], [3.446, 4.982, 11.167], [8.41, 7.265, 10.49], [0.055, 8.585, 9.337], [0.622, 3.738, 17.938], [9.209, 6.753, 8.232], [0.376, 6.528, 6.414], [5.028, 0.92, 8.483], [9.184, 9.402, 11.616], [9.854, 1.72, 8.897], [5.696, 10.062, 7.983], [9.309, 6.097, 6.784], [1.32, 4.409, 7.395], [6.31, 6.813, 13.726], [7.764, 10.467, 21.85], [9.458, 6.711, 19.811], [2.51, 2.732, 23.615], [6.014, 4.103, 22.14], [9.984, 2.468, 15.627], [7.303, 1.851, 14.249], [4.266, 6.687, 23.243], [2.199, 1.787, 16.291], [2.514, 4.102, 22.142], [5.814, 10.368, 18.199], [9.513, 9.353, 22.142], [6.158, 1.415, 19.496], [6.016, 5.541, 23.666], [7.699, 2.736, 19.486], [0.744, 7.859, 19.544], [7.762, 7.941, 21.658], [0.766, 6.688, 23.243], [0.761, 7.94, 21.658], [9.514, 7.983, 23.616], [6.0, 9.204, 20.027], [1.413, 7.346, 15.891], [6.016, 0.292, 23.665], [2.473, 4.802, 17.945], [7.762, 1.283, 17.551], [1.127, 6.034, 18.882], [9.526, 3.934, 20.006], [2.511, 7.982, 23.618], [2.509, 8.781, 20.005], [2.513, 9.352, 22.144], [7.766, 6.688, 23.242], [4.258, 7.94, 21.659], [9.263, 1.462, 19.714], [0.764, 1.439, 23.24], [0.764, 10.466, 21.852], [0.596, 2.516, 19.5], [6.077, 6.674, 19.642], [2.477, 3.493, 19.891], [8.17, 3.877, 17.776], [0.76, 2.69, 21.656], [7.619, 9.166, 17.967], [4.11, 3.487, 17.733], [9.675, 5.345, 18.316], [7.678, 7.752, 19.526], [9.514, 0.291, 23.666], [4.257, 2.69, 21.657], [8.008, 2.63, 16.147], [0.766, 5.217, 21.853], [2.514, 0.29, 23.666], [3.734, 6.109, 18.698], [6.011, 2.733, 23.611], [6.034, 5.386, 12.916], [4.37, 7.763, 19.568], [2.517, 5.54, 23.667], [4.264, 1.439, 23.241], [9.511, 2.733, 23.612], [4.264, 5.216, 21.852], [6.012, 7.982, 23.614], [9.514, 4.104, 22.14], [2.553, 5.681, 16.146], [7.765, 1.439, 23.239], [4.263, 10.466, 21.852], [1.071, 8.505, 17.62], [10.185, 6.347, 16.564], [6.013, 9.354, 22.142], [4.378, 2.548, 19.553], [7.759, 2.692, 21.655], [6.029, 3.872, 19.952], [9.388, 10.522, 18.333], [9.515, 5.542, 23.666], [9.592, 9.208, 19.866], [7.765, 5.219, 21.85], [6.248, 3.512, 15.807], [6.311, 3.233, 12.794], [7.979, 6.55, 17.841], [9.569, 6.879, 12.743], [1.494, 6.104, 13.562], [9.49, 9.976, 16.38], [5.912, 5.335, 17.548], [4.223, 9.501, 14.156], [2.614, 10.21, 17.43], [4.371, 2.376, 15.87], [7.132, 6.723, 15.085], [3.543, 5.61, 13.251], [4.94, 0.504, 16.48], [8.566, 7.748, 16.226], [3.807, 0.813, 18.875], [2.835, 2.408, 11.674], [4.088, 3.566, 13.732], [0.801, 0.755, 18.446], [0.801, 0.414, 14.616], [6.31, 5.559, 10.458]]}, "run_times": ["melt and quench of 2 cells with the learned potential PET-MAD, 64 runs (163 atoms): 2,035 to 5,457 s each on 4 vCPUs (AMD EPYC, Intel Xeon).", "r²SCAN relaxation, 127 runs (163 atoms): 138 to 1,285 s each on 16 vCPUs (AMD EPYC, Intel Xeon).", "HSE06 single point, 4 runs (163 atoms): 678 to 1,212 s each on 16 vCPUs (Intel Xeon)."]}